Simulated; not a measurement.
{"formula": "GaTaF6", "space_group": "Fm-3m", "property": "elastic stiffness", "method": {"name": "r²SCAN, from the stresses under strains of about 1% with the atoms relaxed, at 0 K", "program": "dft", "known_error": "In our tests of r²SCAN on semiconductors and insulators without moments, the bulk modulus was typically 6% from the measured one (167 crystals), and the shear modulus 4%, mostly too high (57)."}, "notes": ["The constants are the independent ones, in Voigt's notation.", "The values leave out spin–orbit coupling.", "The remaining notes are on the crystal's structure and ground state.", "The gap of a halide in r²SCAN is typically 25 to 35% too narrow, by our tests.", "With spin–orbit coupling a gap in r²SCAN is usually too narrow, so it needn't be nearer the real one than the gap without."], "caution": "Some of these results are doubtful; see the notes after them.", "structure": {"cell": {"a": 9.056}, "sites": [["Ga", "4a", 0, 0, 0], ["Ta", "4b", 0.5, 0.5, 0.5], ["F", "24e", 0.2894, 0, 0]], "relaxed_in": "r²SCAN", "starting_structure": "a calculated one, made by putting other elements into a structure from the Materials Project or the Crystallography Open Database and relaxing it with the learned potential PET-OMat"}, "values": {"bulk_modulus_GPa": null, "shear_modulus_GPa": null, "young_modulus_GPa": null, "poisson_ratio": null, "elastically_stable": null, "elastic_constants_GPa": {"C11": 32.4, "C12": 8.4, "C44": 0.3}, "density_g_per_cm3": 3.26}, "ground_state": {"method": "r²SCAN", "program": "dft", "energy_above_hull_meV_per_atom": 50, "magnetic_order": "none"}, "notes_on_the_results": {"notes": ["Hill's mean would give a bulk modulus of 16.4 GPa and a shear modulus of 2.7 GPa. Those may be far off, and don't count as results, since the strain ε₆ costs too little to tell whether the crystal is mechanically stable."]}, "run_times": {"this_property": ["r²SCAN relaxation in a fixed cell for the elastic constants, 2 runs (8 atoms, 5×5×5 k-mesh): 4 s (1 step) and 17 s (4 steps) on 4 vCPUs (Intel Xeon).", "r²SCAN relaxation in a fixed cell for the elastic constants (8 atoms, 5×5×5 k-mesh, 3 steps): 5 s on 16 vCPUs (AMD EPYC).", "Together these used 2.7 vCPU-minutes."]}}